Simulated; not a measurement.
{"formula": "Pd6Cu5S", "space_group": "Immm", "property": "relaxed structure and formation energy", "method": {"name": "r²SCAN", "program": "dft", "known_error": "On alloys and other crystals with few anions or none in our tests, it missed measured formation enthalpies by 0.05 eV per atom and volumes by 1.5% on average. Its competing phases and elements may have used any of our builds. Put on one zero, their energies agreed within 0.13 meV per atom in nine of ten, but about one magnetic run in fifty ended in another state."}, "notes": ["A learned potential took the relaxation's first steps, and DFT finished it. No distortion of lower symmetry was looked for, except any that an order of spins or orbitals brings, so the crystal may be unstable against one.", "The hull is built from a list of measured and predicted phases of these elements, in the same method. Most of those were relaxed by a learned potential and then loosely by DFT, which in a few left the potential's cell as it was.", "In our tests the cohesive energies of 22 transition metals missed by 0.4 eV per atom on average, and a compound carries its elements' errors in proportion.", "The states at the Fermi level are averaged over about 0.1 eV.", "A label such as Pd1 counts that element's sites, in the structure's order.", "The formation energy is relative to fcc Pd (ferromagnetic in r²SCAN, unlike the real metal; the moments lower that metal by about 10 meV per Pd atom), fcc Cu and orthorhombic S₈.", "Our list of phases has no other structure of this formula, so none was compared."], "values": {"formation_energy_eV_per_atom": -0.122, "energy_above_hull_meV_per_atom": 59, "cohesive_energy_eV_per_atom": 4.04, "band_gap_eV": 0.0, "states_at_fermi_level_per_eV_per_atom": 0.35, "unenhanced_sommerfeld_coefficient_mJ_per_K2_per_mol_of_atoms": 0.82, "density_g_per_cm3": 10.18, "volume_Å3_per_atom": 13.43, "magnetic_order": "none", "dimensions_of_bonding": 3, "is_polar": false, "nearest_neighbours_Å": {"Pd–S": 2.46, "Pd–Cu": 2.49}, "neighbours": {"Pd1": "2 S at 2.53 Å, 6 Cu (2 at 2.62, 2 at 2.69 and 2 at 2.77 Å) and 5 Pd (4 at 2.83 and 1 at 2.96 Å)", "Pd2": "1 S at 2.46 Å, 7 Cu at 2.49 to 2.68 Å and 5 Pd (2 at 2.83, 1 at 3.00 and 2 at 3.01 Å)", "Cu1": "8 Pd (4 at 2.60 and 4 at 2.69 Å) and 4 Cu at 2.84 Å", "Cu2": "8 Pd (2 at 2.62, 2 at 2.65 and 4 at 2.68 Å) and 4 Cu (2 at 2.72 and 2 at 2.84 Å)", "Cu3": "8 Pd (2 at 2.49, 4 at 2.57 and 2 at 2.77 Å) and 2 Cu at 2.72 Å", "S": "8 Pd (4 at 2.46 and 4 at 2.53 Å) [SPd₈ cube]"}, "lowest_mixture_of_other_formulas": [{"formula": "PdCu", "space_group": "Pm-3m", "share_of_atoms": 0.833, "formation_energy_eV_per_atom": -0.124, "structure_is_from": "the Materials Project"}, {"formula": "PdS", "space_group": "P4_2/m", "share_of_atoms": 0.167, "formation_energy_eV_per_atom": -0.467, "structure_is_from": "the Materials Project"}], "energy_above_that_mixture_meV_per_atom": 59}, "structure": {"cell": {"a": 4.101, "b": 6.447, "c": 12.194}, "sites": [["Pd", "4g", 0, 0.2701, 0], ["Pd", "8l", 0, 0.2326, 0.3399], ["Cu", "2b", 0, 0.5, 0.5], ["Cu", "4i", 0, 0, 0.1607], ["Cu", "4j", 0.5, 0, 0.3078], ["S", "2c", 0.5, 0.5, 0]], "relaxed_in": "r²SCAN", "before_relaxation": {"source": "a calculated one from the Alexandria database", "space_group": "Immm", "cell": {"a": 4.155, "b": 6.524, "c": 12.314}, "sites": [["Pd", "4g", 0, 0.2732, 0], ["Pd", "8l", 0, 0.2319, 0.3402], ["Cu", "2b", 0, 0.5, 0.5], ["Cu", "4i", 0, 0, 0.1602], ["Cu", "4j", 0.5, 0, 0.3082], ["S", "2c", 0.5, 0.5, 0]]}}, "notes_on_the_results": {"notes": ["No lower state came from starting with parallel spins."]}, "run_times": {"relaxation_and_ground_state": ["The learned potential PET-MAD, first guess at the structure, which DFT may not use (12 atoms): 15 s on 4 vCPUs (AMD EPYC).", "r²SCAN single point, 5 runs (12 atoms): from 12 s (72 k-points, spin-polarised) to 30 s (540 k-points) on 4 vCPUs (AMD EPYC), summing to 93 s.", "r²SCAN relaxation, 2 runs (12 atoms): 10 s (243 k-points, 7 steps) and 19 s (540 k-points, 4 steps) on 16 vCPUs (AMD EPYC).", "r²SCAN single point with band energies (12 atoms, 300 k-points, bands at 233 k-points): 16 s on 16 vCPUs (AMD EPYC).", "Together these used 19 vCPU-minutes."]}}